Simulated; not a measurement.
{"fragment": "Ta((CH3)3CN)(N(CH3)2)", "formula": "TaC6H15N2", "face": "ε-TaN(10-11)", "about": "Part of a network of reactions for the thermal atomic layer deposition of TaN on itself. The slab was cut from the crystal at rev-vdW-DF2's lattice (a = 5.210, c = 2.913 Å), and is 9.2 Å thick, with its lowest 58% of atoms held and N outermost. In rev-vdW-DF2 it had the lowest surface energy of 12 endings with the film's own formula, of 4 low-index faces that aren't polar, each in its smallest cell. In rev-vdW-DF2's tests of this slab with Cl, CO and an adatom, a finer k-mesh than the energies' moved an energy of adsorption by up to 0.02 eV (0.7%), a wider cell (where the site was the same) by 0.006 eV (0.3%), and more held layers by 0.03 eV (1.1%), where the percentages are of those energies' mean size. Vibrations are taken on a rigid slab, so by the reduced mass the stretch of a bond to one of its N, other than H's, can be a quarter or more too low. The film is taken to be this form of the crystal, though it may grow in another, or be amorphous.", "method": "Plane-wave PAW DFT. rev-vdW-DF2 made the structures and vibrations, from starts that learned potentials proposed, and r²SCAN+rVV10, optB88-vdW and RPBE are single points on those structures. optB88-vdW is close kin to rev-vdW-DF2, so their agreement shows little, and RPBE has no dispersion, so it binds large fragments too weakly. A star marks what is adsorbed. Each fragment is alone in its cell on a clean face, where a film that grows is crowded and rough. Energies are electronic, with no zero-point energy unless they say so. The slab is Ta48N48, with its lowest 56 atoms held, in a cell of 1.12 nm² by 27.5 Å, with a dipole correction. Its k-mesh is 2×2 shifted for structures and 3×3 shifted for energies, which are extrapolated from a Gaussian smearing of 0.2 eV. Each energy had a search for lower electronic states. rev-vdW-DF2's also tested for a magnet, and the other methods have spin only where it found one. Free molecules and solids were relaxed in rev-vdW-DF2 too, in cells and meshes of their own, and each method has one cutoff for them and the slab. Atoms count as bonded within 1.22 times the sum of their covalent radii plus 0.1 Å, and hollows of different stacking aren't told apart. Wavenumbers are with the slab held still, so by the reduced mass the stretch of a bond to one of its atoms is too low, by up to about half where that atom is much the lighter.", "search": "The learned potential PET-MAD relaxed 112 starts, which were made by docking it at random sites. It then tried 96 changes to the lowest. Another learned potential relaxed 144 more starts. DFT relaxed 5 of the proposed structures.", "known_errors": ["Against 9 binding energies of H, O and small molecules on Ru, Rh and Ir, derived from measurements, the mean absolute error was 0.33 eV (29% of the mean size) in rev-vdW-DF2, 0.49 (43%) in r²SCAN+rVV10, 0.33 (29%) in optB88-vdW and 0.29 (25%) in RPBE. In rev-vdW-DF2, all of them were too strong. RPBE's error is mostly that of NH₃ and two alkanes, which it binds too weakly or not at all. In rev-vdW-DF2, 7 differences between them of over 0.2 eV (0.61 on average) were 25% off, and 100% had the right sign. So rev-vdW-DF2 missed our pass mark (0.2 eV and 25%, with differences under 50% off and 85% right in sign). Trends between faces are barely tested. No measured case had a halogen, a precursor or a large ligand, or was on Mo or a compound.", "In all 26 whole reactions that were checked against tabulated enthalpies (of metal halides, carbonyls and RuO₄), all four methods put the way from the gaseous precursor to the film too far uphill, by a mean 1.6 to 1.9 eV a molecule (47% to 57% of the mean size). Their spread doesn't show this error, and how it's shared among the steps is unknown.", "A random 75 early fragments were searched again, about three times as hard and from another seed. In rev-vdW-DF2 that found a state over 0.1 eV lower (3% of a mean formation energy) in 6 of them, by at most 0.8 eV. The larger ones among them had had about 50 to 65 starts on PET-MAD, where later ones have 112."], "formation_energy_eV": {"reaction": "Ta(solid) + 6 CH4(g) + 2 NH3(g) → Ta((CH3)3CN)(N(CH3)2)* + 7.5 H2(g)", "rev-vdW-DF2": 1.59, "r²SCAN+rVV10": 1.93, "optB88-vdW": 1.21, "RPBE": 4.56, "range": "3.35 eV, 144% of their mean size (0.72 eV without RPBE)", "signs": "agree"}, "in_rev-vdW-DF2": {"bonded": "Ta to 1 N and 4 Ta; N to 1 Ta (×2)", "bonds_to_the_slab_Å": {"Ta1–N(s)": [2.2], "Ta1–Ta(s)": [2.77, 2.92, 2.99, 3.16], "N15–Ta(s)": [2.02], "N20–Ta(s)": [2.23]}, "own_bonds_Å": {"C2–C6": 1.54, "C6–C7": 1.53, "C6–C11": 1.53, "Ta1–N15": 2.01, "C6–N15": 1.47, "Ta1–N20": 2.2, "C16–N20": 1.49, "N20–C21": 1.48}, "bader_charge_e": -0.4, "bader_charges_e": {"Ta1": 1.18, "C2": -0.04, "C6": 0.37, "C7": 0.02, "C11": 0.01, "N15": -1.32, "C16": 0.27, "N20": -1.19, "C21": 0.31}, "work_function_eV": {"clean": 4.28, "with_it": 3.27}, "d_band_centre_of_the_bonded_atoms_when_clean_eV": 0.9, "largest_move_of_a_slab_atom_Å": 0.23, "wavenumbers_cm-1": "53 58 73 89 102 103 127 152 161 184 204 230 239 254 265 269 284 295 307 345 389 402 477 487 490 643 761 884 890 892 926 961 1001 1010 1015 1065 1089 1126 1170 1196 1198 1200 1320 1341 1364 1378 1404 1415 1417 1418 1428 1431 1435 1437 1446 1447 1455 2815 2871 2885 2919 2919 2930 2934 2943 2984 2987 3001 3011 3017 3018 3024", "poses_and_their_eV_above_it_on_the_structures_mesh": [["Ta to 1 N and 4 Ta; N to 1 Ta (×2)", 0.0], ["Ta to 2 N and 4 Ta; N to 1 Ta", 0.17], ["Ta to 2 N and 4 Ta; N to 2 Ta; N to 1 Ta", 0.41]], "structure_Å": "Ta1 0.00 0.00 1.21; C2 -1.24 1.08 3.53; H3 -2.00 0.47 2.99; H4 -0.31 0.48 3.68; H5 -1.64 1.28 4.53; C6 -0.93 2.37 2.74; C7 0.13 3.20 3.47; H8 0.40 4.07 2.86; H9 -0.24 3.54 4.45; H10 1.05 2.60 3.63; C11 -2.22 3.19 2.58; H12 -2.64 3.43 3.57; H13 -2.97 2.63 2.00; H14 -2.01 4.13 2.05; N15 -0.38 1.96 1.44; C16 0.32 -2.67 2.62; H17 1.35 -2.53 2.28; H18 0.21 -2.25 3.64; H19 0.13 -3.76 2.69; N20 -0.65 -2.05 1.68; C21 -2.00 -2.28 2.22; H22 -2.22 -3.36 2.25; H23 -2.76 -1.80 1.59; H24 -2.08 -1.88 3.25; Ta(s) 1.16 0.25 -1.30; Ta(s) -2.23 0.18 -0.78; Ta(s) -0.06 2.72 -0.40; Ta(s) -0.17 -2.39 -0.47; N(s) 1.49 -1.25 0.16"}, "run_times": ["a search for a fragment's poses with the learned potential PET-MAD (120 atoms): 1,362 s on 16 vCPUs (Intel Xeon).", "relaxations with a learned potential, and not DFT (120 atoms): 42 s on one shared H100.", "rev-vdW-DF2 relaxation of a slab, 6 runs (96 to 120 atoms): 72 to 1,350 s each on 16 vCPUs (AMD EPYC, Intel Xeon).", "rev-vdW-DF2 single point on a slab, with a search for lower electronic states, 2 runs (96 atoms): 88 to 674 s each on 16 vCPUs (AMD EPYC, Intel Xeon).", "r²SCAN+rVV10 single point on a slab, with a search for lower electronic states, 2 runs (96 to 120 atoms): 280 to 382 s each on 16 vCPUs (AMD EPYC).", "optB88-vdW single point on a slab, with a search for lower electronic states, 2 runs (96 to 120 atoms): 127 to 162 s each on 16 vCPUs (AMD EPYC, Intel Xeon).", "RPBE single point on a slab, with a search for lower electronic states, 2 runs (96 to 120 atoms): 94 to 103 s each on 16 vCPUs (AMD EPYC, Intel Xeon).", "a run of the DFT code that needed more memory (120 atoms): 1,474 s on 16 vCPUs (Intel Xeon).", "rev-vdW-DF2 single point on a slab, with a search for lower electronic states (120 atoms): 721 s on 32 vCPUs (Intel Xeon).", "rev-vdW-DF2 force constants of an adsorbate by finite differences in the DFT code, 4 runs (120 atoms): 977 to 1,243 s each on 16 vCPUs (AMD EPYC)."]}